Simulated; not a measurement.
{"formula": "TaVCr4", "space_group": "F-43m", "property": "orbital make-up of the electronic states", "method": {"name": "r²SCAN, with Löwdin's projections of the states", "program": "our DFT code", "known_error": "In our tests on 61 crystals, our DFT code and VASP agreed within 0.05 eV on a centre and 1 point on a share nine times in ten, but another choice of orbitals often changes a share by 10 to 60% of itself, and typically moves a centre by 0.1 eV, or by 0.3 for an early metal's d and 0.7 for a metal's p."}, "notes": ["Our DFT code projects the states on free atoms' orbitals, made orthogonal by Löwdin's method, and our own script averages over energy, so counts and shares are approximate.", "A shell's centre is the mean energy of the middle 80% of its filled states, over all its element's atoms, and its marks are the means around their 10% and 90% points. Its count includes its share of the bonds, so a formally empty shell has one too.", "Energies are from the Fermi level, and states are counted down to −17 eV. A shell may have gaps between its marks, so its centre is a mean and needn't be a level. Weight in a distant band can pull a mark far out, and the centre too.", "Densities of states are of both spins, and are converged to about 5%, except beside narrow peaks and in dips. Those at the Fermi level are averaged over about 0.1 eV, so beside a steep edge they take in its tail.", "The rest of the states lies in shells that aren't named, such as most elements' outer s, or in no orbital, as between the atoms. Most metals' empty p shells aren't projected on, so their neighbours' counts and shares take in part of that weight.", "These states are calculated without spin–orbit coupling, which would split Ta 5d.", "The remaining notes are on the crystal's structure and ground state.", "r²SCAN puts the magnetic metals Cr, Fe and Co too low in energy beside many of their compounds, so one that has been made can seem unstable, most of all where that element is among its competing phases."], "values": {"filled_shells": {"Ta 5d": {"electrons_per_atom": 3.9, "centre_eV": -2.48, "lower_mark_eV": -4.2, "upper_mark_eV": -1.1}, "V 3d": {"electrons_per_atom": 3.8, "centre_eV": -1.88, "lower_mark_eV": -3.8, "upper_mark_eV": -0.6}, "Cr 3d": {"electrons_per_atom": 5.2, "centre_eV": -2.27, "lower_mark_eV": -4.1, "upper_mark_eV": -0.9}}, "states_at_the_fermi_level_per_eV_per_atom": 1.02, "mean_states_per_eV_per_atom_in_ranges_from_the_fermi_level": {"−1.5 to 0 eV": 0.86, "−0.3 to 0 eV": 0.71, "0 to 0.3 eV": 1.46, "0 to 1.5 eV": 1.41}, "shares_at_the_fermi_level_percent": {"Cr 3d": 62, "V 3d": 22, "Ta 5d": 11, "the rest": 6}, "states_at_the_fermi_level_per_eV_per_atom_of_its_element": {"Ta 5d": 0.64, "V 3d": 1.33, "Cr 3d": 0.94}}, "structure": {"cell": {"a": 6.784}, "sites": [["Ta", "4a", 0, 0, 0], ["V", "4c", 0.25, 0.25, 0.25], ["Cr", "16e", 0.6247, 0.6247, 0.6247]], "relaxed_in": "r²SCAN", "starting_structure": "a calculated one from the Alexandria database"}, "ground_state": {"method": "r²SCAN", "program": "our DFT code", "energy_above_hull_meV_per_atom": 205, "magnetic_order": "none"}, "notes_on_the_results": {"notes": ["Within 1.5 eV of the Fermi level the density of states, per eV and atom and averaged over about 0.1 eV, is highest (2.25) at the upper end of that range. Within 1.5 eV of the Fermi level it is lowest (0.34) at −0.80 eV."]}, "run_times": {"this_property": ["Our DFT code, r²SCAN single point with density of states (6 atoms, 9×9×9 k-mesh, 17×17×17 k-mesh for the density of states): 47 s on 4 vCPUs (Intel Xeon)."]}}